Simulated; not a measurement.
{"formula": "Y2HfN3", "space_group": "I4/mmm", "property": "orbital make-up of the electronic states", "method": {"name": "r²SCAN, with Löwdin's projections of the states", "program": "our DFT code", "known_error": "In our tests on 61 crystals, our DFT code and VASP agreed within 0.05 eV on a centre and 1 point on a share nine times in ten, but another choice of orbitals often changes a share by 10 to 60% of itself, and typically moves a centre by 0.1 eV, or by 0.3 for an early metal's d and 0.7 for a metal's p."}, "notes": ["Our DFT code projects the states on free atoms' orbitals, made orthogonal by Löwdin's method, and our own script averages over energy, so counts and shares are approximate.", "A shell's centre is the mean energy of the middle 80% of its filled states, over all its element's atoms, and its marks are the means around their 10% and 90% points. Its count includes its share of the bonds, so a formally empty shell has one too.", "What a shell has below the lowest energy that is counted, as in the 2s bands of N, O and F, is left out, so its count can be short.", "Energies are from the Fermi level, and states are counted down to −12 eV. A shell may have gaps between its marks, so its centre is a mean and needn't be a level. Weight in a distant band can pull a mark far out, and the centre too.", "Densities of states are of both spins, and are converged to about 5%, except beside narrow peaks and in dips. Those at the Fermi level are averaged over about 0.1 eV, so beside a steep edge they take in its tail.", "The rest of the states lies in shells that aren't named, such as most elements' outer s, or in no orbital, as between the atoms. Most metals' empty p shells aren't projected on, so their neighbours' counts and shares take in part of that weight.", "The d shell of Y is wide enough to take in part of the neighbours' states, so its weight in the filled states and at the Fermi level can be too high.", "These states are calculated without spin–orbit coupling, which would split Hf 5d."], "caution": "The crystal's structure or ground state is in some doubt; see the notes after the results.", "structure": {"cell": {"a": 3.371, "c": 14.232}, "sites": [["Y", "4e", 0, 0, 0.3352], ["Hf", "2a", 0, 0, 0], ["N", "2b", 0, 0, 0.5], ["N", "4e", 0, 0, 0.1572]], "relaxed_in": "r²SCAN", "starting_structure": "a calculated one from the Alexandria database"}, "values": {"filled_shells": {"Y 4d": {"electrons_per_atom": 1.6, "centre_eV": -3.95, "lower_mark_eV": -5.7, "upper_mark_eV": -1.2}, "Hf 5d": {"electrons_per_atom": 2.2, "centre_eV": -4.25, "lower_mark_eV": -6.0, "upper_mark_eV": -0.9}, "N 2p": {"electrons_per_atom": 4.2, "centre_eV": -4.2, "lower_mark_eV": -5.7, "upper_mark_eV": -2.9}}, "states_at_the_fermi_level_per_eV_per_atom": 0.18, "mean_states_per_eV_per_atom_in_ranges_from_the_fermi_level": {"−1.5 to 0 eV": 0.1, "−0.3 to 0 eV": 0.16, "0 to 0.3 eV": 0.2, "0 to 1.5 eV": 0.26}, "shares_at_the_fermi_level_percent": {"Y 4d": 47, "Hf 5d": 33, "N 2p": 17, "the rest": 3}, "states_at_the_fermi_level_per_eV_per_atom_of_its_element": {"Y 4d": 0.25, "Hf 5d": 0.35, "N 2p": 0.059}}, "ground_state": {"method": "r²SCAN", "program": "our DFT code", "energy_above_hull_meV_per_atom": 54, "magnetic_order": "none"}, "notes_on_the_results": {"notes": ["Within 1.5 eV of the Fermi level the density of states, per eV and atom and averaged over about 0.1 eV, is highest (0.37) at the upper end of that range. Within 1.5 eV of the Fermi level it is lowest (0.036) at the lower end of that range.", "The remaining notes are on the crystal's structure and ground state.", "Another structure of this formula, one from OQMD in space group P-3m1, lies 45 meV per atom below the crystal."]}, "run_times": {"this_property": ["Our DFT code, r²SCAN single point with density of states (6 atoms, 11×11×11 k-mesh, 20×20×20 k-mesh for the density of states): 14 s on 16 vCPUs (AMD EPYC)."]}}